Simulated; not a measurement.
{"formula": "Ti2Zn", "space_group": "I4/mmm", "property": "surface energy and work function", "of": {"face": "(0 0 1)", "terminations": ["Zn, with Ti at 1.73 Å beneath it as cut", "Ti, with Ti at 1.82 Å beneath it as cut"]}, "method": {"name": "r²SCAN on a slab", "program": "dft", "known_error": "In our r²SCAN tests, work functions were 0.2 eV too low on average and up to 0.7 (37 faces of 16 crystals), and five elements' mean surface energies within 21% of measurement; compounds' are untested."}, "notes": ["The surface stress is rough: in our test on one face of a metal, it went from 0.8 to 1.9 N/m with the mesh and the thickness.", "The cut breaks 43.8 Ti–Zn (2.75 Å) and 10.9 Ti–Ti (3.45 Å) bonds per nm², for the two new faces together.", "The slab's two sides differ, so its energy and stress are their means, and any pair of numbers is in the order of the terminations.", "The slab is bare and stoichiometric. A learned potential (PET-OMat) chose its cut and starting positions, from which r²SCAN relaxed it, with its middle held. A reconstruction may have been missed, and no other thickness was tried."], "values": {"mean_surface_energy_J_per_m2": 1.79, "work_function_eV": [3.86, 3.63], "mean_tensile_surface_stress_averaged_over_directions_N_per_m": 2.1, "outer_atoms_move_out_from_slab_middle_A": [{"Zn": 0.01}, {"Ti": -0.12}]}, "structure": {"cell": {"a": 3.023, "c": 10.554}, "sites": [["Ti", "4e", 0, 0, 0.3364], ["Zn", "2a", 0, 0, 0]], "relaxed_in": "r²SCAN", "starting_structure": "a calculated one from the Materials Project", "slab": {"atoms": 9, "thickness_A": 15.8, "surface_cell": {"a": 3.02, "b": 3.02, "gamma": 90.0}}}, "ground_state": {"method": "r²SCAN", "program": "dft", "energy_above_hull_meV_per_atom": 0, "magnetic_order": "none"}, "run_times": {"this_property": ["The learned potential PET-OMat, first guess at the structure, which DFT may not use (3 atoms): 7 s on 4 vCPUs (AMD EPYC).", "The learned potential PET-OMat, screening and relaxations of candidate slabs, 3 runs (at most 112 atoms): from 32 s (1 face) to 93 s (13 faces) on 16 vCPUs (AMD EPYC), summing to 2.9 min.", "r²SCAN relaxation in a fixed cell (9 atoms, 144 k-points, cell with vacuum, 4 steps): 21 s on 4 vCPUs (AMD EPYC).", "r²SCAN relaxation in a fixed cell, 3 runs (cell with vacuum): from 29 s (18 atoms, 84 k-points, 4 steps) to 59 s (36 atoms, 48 k-points, 5 steps) on 16 vCPUs (AMD EPYC), summing to 2.0 min.", "r²SCAN single point, 5 runs: from 23 s (9 atoms, 324 k-points, cell with vacuum) to 58 s (3 atoms, 4,140 k-points) on 4 vCPUs (AMD EPYC), summing to 3.2 min.", "r²SCAN single point, 3 runs (cell with vacuum): from 36 s (18 atoms, 180 k-points) to 52 s (36 atoms, 90 k-points) on 16 vCPUs (AMD EPYC), summing to 2.2 min.", "Together these used 2.1 vCPU-hours.", "These runs were for 4 cuts of its faces together."]}}